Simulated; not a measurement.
{"formula": "CdGeAs2", "space_group": "I-42d", "property": "vacancy", "of": {"defect": "As vacancy", "charge": 0}, "method": {"name": "r²SCAN+rVV10 supercell, relaxed in a fixed cell", "program": "dft", "known_error": "In 25 pure metals the vacancy's energy was 0.3 eV from the measured one on average and up to 1.1 eV off, and five vacancies other than O's in compounds with a gap were 0.2 to 1.1 eV too low; no alloy or metallic compound was checked, and of magnetic compounds only two oxides, whose O vacancies were 0.3 and 0.9 eV too high."}, "notes": ["It is in a supercell of 64 atoms that repeats every 11.9 Å.", "In the compound the chemical potential of As is at most its element's, and wherever it is lower, the vacancy costs less by as much.", "Only the neutral defect was calculated, though in a crystal with a gap a charged one may cost less."], "caution": "The crystal's structure or ground state is in some doubt; see the notes after the results.", "structure": {"cell": {"a": 5.957, "c": 11.236}, "sites": [["Cd", "4a", 0, 0, 0], ["Ge", "4b", 0, 0, 0.5], ["As", "8d", 0.2784, 0.25, 0.125]], "relaxed_in": "r²SCAN+rVV10", "starting_structure": "a calculated one from the Materials Project"}, "values": {"formation_energy_with_its_atom_put_in_its_element_eV": 2.07, "the_same_with_no_atom_moved_eV": 2.53, "element_as": "grey As (space group R-3m)", "change_of_net_moment_muB": null}, "ground_state": {"method": "r²SCAN+rVV10", "program": "dft", "energy_above_hull_meV_per_atom": 0, "magnetic_order": "none"}, "notes_on_the_results": {"notes": ["Relaxing moves the nearest atoms: 2 Ge by 0.36 Å inwards on average; 2 Cd by 0.18 Å outwards on average. The only distance that shortens by 0.4 Å or more, to under 3.6 Å, is Ge–Ge, from 4.09 to 3.59 Å.", "It has a moment of 0.35 μB. This cell's electrons don't divide between the spins in whole numbers, as a lone defect's would, so its moment is unsure. The crystal's gap in r²SCAN+rVV10 is 0.16 eV, and the vacancy leaves 0.3 electrons in it, about 0.0 eV above the valence band (from −0.2 to 0.3 eV in this cell), and 1.0 empty states in it, about 0.1 eV above the valence band (from −0.3 to 0.3 eV in this cell).", "A learned potential (PET-OMat) gave DFT its first guess. It also pushed the atoms around this vacancy to look for other minima, and the lowest that it reached in that way led DFT to the same energy as another starting structure. From the undistorted crystal, DFT reached the same energy.", "The remaining notes are on the crystal's structure and ground state.", "In r²SCAN+rVV10, a gap as narrow as this crystal's is often half the real one, or less."]}, "run_times": {"this_property": ["The learned potential PET-OMat, relaxations of a supercell with a vacancy (63 atoms, 1 defect position): 31 s on 16 vCPUs (AMD EPYC).", "r²SCAN+rVV10 relaxation in a fixed cell, 6 runs (9 k-points): from 68 s (64 atoms, 5 steps) to 2.6 min (63 atoms, 8 steps) on 16 vCPUs (AMD EPYC), summing to 9.2 min.", "r²SCAN+rVV10 single point, 10 runs (63 atoms): from 42 s (9 k-points) to 4.6 min (32 k-points, spin-polarised) on 16 vCPUs (AMD EPYC), summing to 20 min.", "r²SCAN+rVV10 single point (8 atoms, 72 k-points): 9 s on 4 vCPUs (AMD EPYC).", "Together these used 8.0 vCPU-hours.", "Its runs, timed or not, include those on the perfect crystal, but not any shared ones behind its element's energy."]}}